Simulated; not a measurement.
{"formula": "MoH5C9O3F3", "space_group": "P1", "property": "band gap", "method": {"name": "HSE06, without phonons or spin–orbit coupling, but for the values that name the coupling", "program": "dft", "known_error": "In our tests on crystals of molecules or rare-gas atoms, HSE06's gap was 2 to 4.6 eV narrower than our G₀W₀'s and 3.8 narrower than one measured band gap, though 0.3 above one edge of absorption."}, "notes": ["Coordinates of k are in the reciprocal axes of the conventional cell."], "structure": {"cell": {"a": 6.315, "b": 6.417, "c": 6.715, "alpha": 107.56, "beta": 97.57, "gamma": 106.9}, "sites": [["Mo", "1a", 0.0034, 0.0071, 0.0001], ["H", "1a", 0.1119, 0.399, 0.8274], ["H", "1a", 0.192, 0.7201, 0.6596], ["H", "1a", 0.4182, 0.1841, 0.8389], ["H", "1a", 0.6951, 0.0669, 0.6414], ["H", "1a", 0.7459, 0.6505, 0.5437], ["C", "1a", 0.0737, 0.213, 0.7702], ["C", "1a", 0.1166, 0.8539, 0.6823], ["C", "1a", 0.1522, 0.8496, 0.1566], ["C", "1a", 0.2176, 0.2667, 0.26], ["C", "1a", 0.2364, 0.0985, 0.7761], ["C", "1a", 0.7157, 0.6894, 0.9744], ["C", "1a", 0.8032, 0.1339, 0.1675], ["C", "1a", 0.8542, 0.0381, 0.6732], ["C", "1a", 0.8815, 0.8175, 0.6192], ["O", "1a", 0.245, 0.7585, 0.2412], ["O", "1a", 0.3355, 0.4108, 0.4162], ["O", "1a", 0.6895, 0.2121, 0.2639], ["F", "1a", 0.5092, 0.6799, 0.8705], ["F", "1a", 0.679, 0.6567, 0.1591], ["F", "1a", 0.7394, 0.4851, 0.8537]], "relaxed_in": "r²SCAN+rVV10", "starting_structure": "a measured one from the Crystallography Open Database"}, "values": {"band_gap_eV": 4.13, "gap_type": "direct", "valence_top_at": "zone-boundary point k = (0, 0.5, 0)", "conduction_bottom_at": "zone-boundary point k = (0, 0.5, 0)", "least_direct_gap_eV": 4.13, "band_gap_with_spin_orbit_eV": 4.13}, "ground_state": {"method": "r²SCAN+rVV10", "program": "dft", "energy_above_hull_meV_per_atom": 400, "band_gap_eV": 3.29, "magnetic_order": "none"}, "notes_on_the_results": {"notes": ["Spin–orbit coupling doesn't change the gap in r²SCAN on this structure, and so is taken not to change HSE06's."]}, "run_times": {"this_property": ["HSE06 single point with band energies (21 atoms, 3×3×3 k-mesh, bands at 7 k-points): 11 s on 16 vCPUs (AMD EPYC).", "r²SCAN single point (21 atoms, 48 k-points): 10 s on 4 vCPUs (AMD EPYC).", "r²SCAN single point (21 atoms, 180 k-points): 11 s on 16 vCPUs (AMD EPYC).", "r²SCAN single point with band energies, 3 runs (21 atoms, 48 k-points): from 7 s (bands at 15 k-points) to 11 s (bands at 38 k-points) on 16 vCPUs, summing to 28 s.", "r²SCAN+SOC single point with band energies (21 atoms, 48 k-points, with a search for the band edges over many further k-points): 25 s on 16 vCPUs (AMD EPYC).", "Together these used 21 vCPU-minutes.", "Of these, the runs added for a study of the band edges with spin–orbit coupling (methods run: r²SCAN, r²SCAN+SOC) used 18 vCPU-minutes.", "A calculation may also rest on runs that weren't added for it."]}}